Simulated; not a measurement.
{"formula": "CsRb2CuO2", "space_group": "Pnnm", "property": "effective masses", "method": {"name": "r²SCAN+rVV10 without spin–orbit coupling or phonons, as the bare bands' conductivity masses, averaged over each edge's carriers at 300 K", "program": "The DFT code and BoltzTraP2 26.3.1", "known_error": "We have no test on bands as narrow as its holes', whose masses depend strongly on the functional, and whose real carriers often hop as small polarons, while in our tests the electrons' masses of 12 semiconductors were 8% off HSE06's."}, "notes": ["A carrier's mass is the harmonic mean over directions.", "The distance to the next band is the least at one k-point, among the states within 0.1 eV of the edge.", "Coordinates of k are in the reciprocal axes of the conventional cell.", "The remaining notes are on the crystal's structure and ground state.", "r²SCAN binds monovalent Cu in oxides too weakly against divalent Cu and the metal, by about 0.1 eV for each Cu atom in our test against measurement. So it makes Cu₂O unstable against CuO and Cu, though the real one is stable.", "r²SCAN+rVV10 puts Cu's and Ag's filled d levels too high, so such a compound's gap is typically 0.8 to 1.5 eV too narrow, and can close."], "caution": "Some of these results are doubtful; see the notes after them.", "values": {"electron_mass_mₑ": 0.56, "electron_masses_by_direction_mₑ": {"along b": 0.42, "along a": 0.65, "along c": 0.72}, "electron_density_of_states_mass_mₑ": 0.56, "effective_density_of_conduction_states_at_300_K_per_cm3": 1.1e+19, "conduction_bottom_at": "Γ", "distance_to_the_next_conduction_band_eV": 0.94, "hole_mass_mₑ": 12, "hole_masses_by_direction_mₑ": {"along b": 6.8, "along a": 14, "along c": 31}, "hole_density_of_states_mass_mₑ": 21, "effective_density_of_valence_states_at_300_K_per_cm3": 2.4e+21, "valence_top_at": "zone-boundary point k = (0, 0.5, 0.5)", "distance_to_the_next_valence_band_eV": 0.0}, "structure": {"cell": {"a": 5.214, "b": 11.64, "c": 4.735}, "sites": [["Cs", "2a", 0, 0, 0], ["Rb", "4g", 0.3688, 0.2565, 0], ["Cu", "2c", 0, 0.5, 0], ["O", "4g", 0.1701, 0.6335, 0]], "relaxed_in": "r²SCAN+rVV10", "starting_structure": "a calculated one from the Alexandria database"}, "ground_state": {"method": "r²SCAN+rVV10", "program": "dft", "energy_above_hull_meV_per_atom": 15, "magnetic_order": "none"}, "notes_on_the_results": {"notes": ["The valence band comes within 0.02 eV of its top at Γ too.", "Two bands meet at the valence top, to within 5 meV.", "HSE06 puts a band edge in another valley, so the masses may differ from these.", "The remaining notes are on the crystal's structure and ground state.", "The crystal's relaxation moved far from the starting structure."]}, "run_times": {"this_property": ["r²SCAN+rVV10 single point with band energies, 5 runs (12 atoms, 32 k-points): from 6 s (bands at 46 k-points) to 51 s (bands at 320 k-points) on 16 vCPUs (Intel Xeon), summing to 1.8 min.", "BoltzTraP2, band interpolation and Boltzmann transport (12 atoms, 6 bands, 456 irreducible k-points): 6 s on 4 vCPUs (AMD EPYC).", "Together these used 29 vCPU-minutes."]}}